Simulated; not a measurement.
{"formula": "C24H26N4Ni2O16", "space_group": "P-1", "property": "refractive index and optical absorption", "method": {"name": "r²SCAN+rVV10 by independent particles, moved to HSE06's gap, without excitons, local fields, phonons or spin–orbit coupling", "program": "dft", "known_error": "We have no test on magnets, and in our tests on 54 other crystals with direct gaps over 1.2 eV, it missed the refractive index measured below the gap by 3% on average."}, "notes": ["In a magnet one shift for all transitions is crude, and those within an ion's own shell, which colour many such crystals, are missing. Local fields would lower the index and the absorption most for light polarised perpendicular to its chains.", "The onsets share the error of HSE06's gap. In our tests on 44 magnetic insulators of 3d metals, HSE06 missed the measured gap, mostly an edge of absorption, by 0.7 eV on average, and was usually too wide.", "Coordinates of k are in the reciprocal axes of the conventional cell.", "The remaining notes are on the crystal's structure and ground state.", "Without a U, the gap in r²SCAN+rVV10 of a compound with moments on an open d shell can be several times too narrow.", "r²SCAN+rVV10 can choose the wrong magnetic order, or give one to a crystal that really has none."], "structure": {"cell": {"a": 7.53, "b": 10.08, "c": 10.686, "alpha": 105.96, "beta": 105.54, "gamma": 109.29}, "sites": [["N", "2i", 0.0751, 0.2577, 0.2061], ["N", "2i", 0.3969, 0.9107, 0.6601], ["H", "2i", 0.0223, 0.3835, 0.7067], ["H", "2i", 0.0788, 0.049, 0.7445], ["H", "2i", 0.1362, 0.8937, 0.3447], ["H", "2i", 0.1904, 0.5857, 0.9557], ["H", "2i", 0.1985, 0.5725, 0.483], ["H", "2i", 0.1649, 0.2684, 0.9363], ["H", "2i", 0.3577, 0.9884, 0.8467], ["H", "2i", 0.3733, 0.3325, 0.9138], ["H", "2i", 0.4056, 0.8329, 0.4631], ["H", "2i", 0.4121, 0.5951, 0.7122], ["H", "2i", 0.4018, 0.5225, 0.1163], ["H", "2i", 0.4528, 0.3662, 0.7283], ["H", "2i", 0.4475, 0.3072, 0.1239], ["Ni", "2i", 0.3653, 0.127, 0.2469], ["C", "2i", -0.0045, 0.4847, 0.7317], ["C", "2i", 0.0546, 0.7247, 0.8974], ["C", "2i", 0.0815, 0.9806, 0.5335], ["C", "2i", 0.0885, 0.5956, 0.8692], ["C", "2i", 0.1269, 0.4914, 0.3737], ["C", "2i", 0.1475, 1.0047, 0.6767], ["C", "2i", 0.1581, 0.8575, 0.0395], ["C", "2i", 0.1641, 0.3624, 0.3435], ["C", "2i", 0.1768, 0.9168, 0.456], ["C", "2i", 0.2963, 0.338, 0.4605], ["C", "2i", 0.304, 0.9694, 0.7356], ["C", "2i", 0.3306, 0.8833, 0.5217], ["O", "2i", 0.0987, 0.8428, 0.1359], ["O", "2i", 0.1002, 0.1328, 0.1648], ["O", "2i", 0.302, 0.9753, 0.0534], ["O", "2i", 0.318, 0.4112, 0.5833], ["O", "2i", 0.3132, 0.3334, 0.9859], ["O", "2i", 0.3785, 0.2491, 0.433], ["O", "2i", 0.4781, 0.6316, 0.1789], ["O", "2i", 0.4698, 0.6965, 0.7888]], "relaxed_in": "r²SCAN+rVV10", "starting_structure": "a measured one from the Crystallography Open Database"}, "values": {"refractive_index_at_long_wavelengths": 1.75, "electronic_permittivity": 3.05, "refractive_index_at_589_nm": 1.79, "refractive_index_at_589_nm_by_polarisation": {"at 51° from a": 1.57, "nearly perpendicular to the ab plane": 1.85, "at 32° from b": 1.94}, "birefringence_at_long_wavelengths": 0.316, "birefringence_at_589_nm": 0.367, "abbe_number": 21, "onset_of_direct_absorption_at_1_per_μm_eV": 3.59, "onset_above_band_gap_eV": 0.03, "onset_of_direct_absorption_at_10_per_μm_eV": 3.86, "direct_absorption_at_589_nm_per_μm": 0, "efficiency_of_an_ideal_solar_cell_0.5_μm_thick_by_direct_absorption_percent": 0.7}, "ground_state": {"method": "r²SCAN+rVV10", "program": "dft", "energy_above_hull_meV_per_atom": 219, "magnetic_order": "antiferromagnetic"}, "notes_on_the_results": {"notes": ["Every transition is moved up by 1.44 eV, which makes the least direct gap 3.56 eV, as in HSE06. That is also its band gap.", "The transition across r²SCAN+rVV10's least direct gap, at a point near k = (−0.35, 0.41, 0.06), is weak: its Kane energy 2|p|²/m is 0.01 eV, as a mean over polarisations. No transition at that point up to 3.0 eV higher has a mean Kane energy of 1 eV.", "Some polarisation reaches 1 per μm at 3.56 eV, and at 4.51 eV all of them do, a spread of 0.95 eV. The first polarisation lies at 33° from b and the last at 40° from c, 88° apart. In between, the strongest absorption falls back to 0.19 per μm, at 3.66 eV.", "Up to 11 eV, the mean ε₂, smoothed by 0.1 eV, has 5 peaks, of which the lowest in energy and the most prominent are 1.2 at 4.3 eV, 3.3 at 5.5 eV, 2.5 at 6.4 eV and 1.5 at 8.7 eV.", "The remaining notes are on the crystal's structure and ground state.", "Its volume ends 7% smaller than in the measured structure from which it began. The calculation leaves out thermal and zero-point expansion."]}, "run_times": {"this_property": ["HSE06 single point with band energies (72 atoms, 12 k-points, bands at 9 k-points, spin-polarised): 2.3 min on 32 vCPUs (AMD EPYC).", "r²SCAN+rVV10 single point with independent-particle optics (72 atoms, 72 k-points, 36-point k-mesh for the optics, 315 bands, k·p interpolation between the k-points, spin-polarised): 6.0 min on 16 vCPUs (AMD EPYC).", "r²SCAN+rVV10 single point with independent-particle optics (72 atoms, 72 k-points, 1 k-point for the optics, 102 empty bands, spin-polarised): 5.8 min on 16 vCPUs (AMD EPYC).", "Together these used 4.4 vCPU-hours."]}}